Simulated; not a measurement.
{"formula": "Mg2Ni2Ta2O9", "space_group": "P-3c1", "property": "effective masses", "method": {"name": "r²SCAN+U without spin–orbit coupling or phonons, as the bare bands' conductivity masses, averaged over each edge's carriers at 300 K", "program": "The DFT code and BoltzTraP2 26.3.1"}, "notes": ["A carrier's mass is the harmonic mean over directions.", "The distance to the next band is the least at one k-point, among the states within 0.1 eV of the edge.", "Spin–orbit coupling on its heavy atoms can change the masses markedly.", "The moments are held in their order, which a real crystal may have lost at 300 K. Another order, even of nearly the same energy, can halve or double a heavy mass.", "These masses can depend strongly on the U, and with the same U two codes differed by a quarter in one of our tests. Real carriers in such a crystal may hop as small polarons, which are left out.", "The remaining notes are on the crystal's structure and ground state.", "In our tests on oxides of divalent Mn or Ni, the gap in r²SCAN with a U was mostly too narrow, by up to 1.8 eV.", "r²SCAN+U can choose the wrong magnetic order, or give one to a crystal that really has none."], "caution": "Some of these results are doubtful; see the notes after them.", "values": {"electron_mass_mₑ": 7.7, "electron_masses_by_direction_mₑ": {"in the ab plane": 14, "along c": 4.0}, "electron_density_of_states_mass_mₑ": 12, "effective_density_of_conduction_states_at_300_K_per_cm3": 1.1e+21, "conduction_bottom_at": "K", "distance_to_the_next_conduction_band_of_its_spin_eV": 0.0, "hole_mass_mₑ": 7.0, "hole_masses_by_direction_mₑ": {"in the ab plane": 5.8, "along c": 12}, "hole_density_of_states_mass_mₑ": 9.3, "effective_density_of_valence_states_at_300_K_per_cm3": 7.1e+20, "valence_top_at": "K", "distance_to_the_next_valence_band_of_its_spin_eV": 0.0}, "structure": {"cell": {"a": 5.145, "c": 13.957}, "sites": [["Mg", "4d", "1/3", "2/3", 0.1909], ["Ni", "4d", "1/3", "2/3", 0.4878], ["Ta", "4c", 0, 0, 0.1422], ["O", "6f", 0.2884, 0, 0.25], ["O", "12g", 0.0261, 0.3473, 0.5844]], "relaxed_in": "r²SCAN+U (U = 2.4 eV on Ni)", "starting_structure": "a calculated one from the Materials Project"}, "ground_state": {"method": "r²SCAN+U", "program": "dft", "energy_above_hull_meV_per_atom": 20, "magnetic_order": "antiferromagnetic"}, "notes_on_the_results": {"notes": ["The remaining notes are on the crystal's structure and ground state.", "In rougher runs, whose k-points may differ, another magnetic order lies only 1.6 meV per Ni above the one that is given, and has a gap in r²SCAN+U that is about 0.4 eV narrower."], "on_the_method": {"known_error": "We have no test on magnets or on bands as narrow as its electrons' and holes', whose masses depend strongly on the functional and the U, and whose real carriers often hop as small polarons."}}, "run_times": {"this_property": ["r²SCAN+U single point with band energies, 5 runs (30 atoms, 144 k-points, spin-polarised): from 35 s (bands at 25 k-points) to 3.6 min (bands at 320 k-points) on 16 vCPUs (AMD EPYC), summing to 10 min.", "BoltzTraP2, band interpolation and Boltzmann transport (30 atoms, 22 bands, 209 irreducible k-points): 9 s on 4 vCPUs (Intel Xeon).", "Together these used 2.7 vCPU-hours."]}}